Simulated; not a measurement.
{"formula": "UO2(O2)·4H2O", "space_group": "C2/c", "property": "orbital make-up of the electronic states", "method": {"name": "r²SCAN+rVV10, with Löwdin's projections of the states", "program": "our DFT code", "known_error": "In our tests on 61 crystals, our DFT code and VASP agreed within 0.05 eV on a centre and 1 point on a share nine times in ten, but another choice of orbitals often changes a share by 10 to 60% of itself, and typically moves a centre by 0.1 eV, or by 0.3 for an early metal's d and 0.7 for a metal's p."}, "notes": ["Our DFT code projects the states on free atoms' orbitals, made orthogonal by Löwdin's method, and our own script averages over energy, so counts and shares are approximate.", "A shell's centre is the mean energy of the middle 80% of its filled states, over all its element's atoms, and its marks are the means around their 10% and 90% points. Its count includes its share of the bonds, so a formally empty shell has one too.", "What a shell has below the lowest energy that is counted, as in the 2s bands of N, O and F, is left out, so its count can be short.", "Energies are from the valence-band top, and states are counted down to −12 eV. A shell may have gaps between its marks, so its centre is a mean and needn't be a level. Weight in a distant band can pull a mark far out, and the centre too.", "In reality the 5f states of U are much changed by spin–orbit coupling and by correlation, which are left out, so their figures are only a rough guide.", "The shares of the highest filled and the lowest empty state are means over any states that are degenerate with them. Those within 0.3 eV can differ, since a flatter band nearby can outweigh that state.", "The rest of the states lies in shells that aren't named, such as most elements' outer s, or in no orbital, as between the atoms. Most metals' empty p shells aren't projected on, so their neighbours' counts and shares take in part of that weight.", "The d shell of U is wide enough to take in part of the neighbours' states, so its weight in the filled states can be too high.", "The remaining notes are on the crystal's structure and ground state.", "Where empty 5f levels set the gap, that in r²SCAN+rVV10 can be far narrower than a hybrid functional's, and we haven't tested it against measurement.", "With spin–orbit coupling a gap in r²SCAN+rVV10 is usually too narrow, so it needn't be nearer the real one than the gap without."], "structure": {"cell": {"a": 13.683, "b": 6.575, "c": 8.521, "beta": 123.86}, "sites": [["U", "4a", 0, 0, 0], ["O", "8f", 0.0167, 0.2564, 0.086], ["O", "8f", 0.0634, 0.1187, 0.8063], ["O", "8f", 0.1589, 0.4884, 0.955], ["O", "8f", 0.2084, 0.0621, 0.674], ["H", "8f", 0.0971, 0.4161, 0.4305], ["H", "8f", 0.1187, 0.3597, 0.8945], ["H", "8f", 0.2594, -0.0452, 0.1261], ["H", "8f", 0.2408, 0.4566, 0.1871]], "relaxed_in": "r²SCAN+rVV10", "starting_structure": "a measured one from the Crystallography Open Database"}, "values": {"filled_shells": {"U 6d": {"electrons_per_atom": 1.6, "centre_eV": -3.28, "lower_mark_eV": -5.4, "upper_mark_eV": -1.5}, "U 5f": {"electrons_per_atom": 2.6, "centre_eV": -1.65, "lower_mark_eV": -3.9, "upper_mark_eV": -0.5}, "O 2p": {"electrons_per_atom": 4.7, "centre_eV": -3.29, "lower_mark_eV": -7.2, "upper_mark_eV": -0.9}, "H 1s": {"electrons_per_atom": 0.4, "centre_eV": -6.93, "lower_mark_eV": -7.6, "upper_mark_eV": -4.3}}, "shares_within_0.3_eV_of_the_valence_band_top_percent": {"O 2p": 90, "U 5f": 7, "U 6d": 1, "H 1s": 1, "the rest": 1}, "shares_within_0.3_eV_of_the_conduction_band_bottom_percent": {"U 5f": 96, "O 2p": 3, "the rest": 1}, "shares_of_the_highest_filled_state_percent": {"O 2p": 94, "U 6d": 4, "H 1s": 1, "the rest": 1}, "shares_of_the_lowest_empty_state_percent": {"U 5f": 100}}, "ground_state": {"method": "r²SCAN+rVV10", "program": "our DFT code", "energy_above_hull_meV_per_atom": 18, "magnetic_order": "none"}, "run_times": {"this_property": ["Our DFT code, r²SCAN+rVV10 single point with density of states (34 atoms, 5×5×5 k-mesh, 11×11×11 k-mesh for the density of states): 78 s on 16 vCPUs (AMD EPYC)."]}}